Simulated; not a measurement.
{"property": "capture of carriers at a defect's level", "host": "α-quartz SiO₂", "formula": "SiO2", "space_group": "P3_221", "defect": "Al on a site of Si next to C on a site of Si", "symbol": "Al_Si–C_Si", "level": "(+1/0)", "series": ["Capture at the levels of Al_Si–C_Si in α-quartz SiO₂", "Capture at the (+1/0) level of Al_Si in α-quartz SiO₂, alone and with a neighbouring defect", "Capture at the (+1/0) level of C_Si in α-quartz SiO₂, alone and with a neighbouring defect"], "method": "Every value is calculated by DFT, and not measured, in our plane-wave PAW DFT code. Each is under its method's name: the screened hybrid HSE06; DD-r²SCAN, which is r²SCAN with a share of 1/ε∞ = 0.417 of unscreened exact exchange; the middle-range hybrid HISS; or plain r²SCAN, whose gap is too narrow. The cell has 144 sites, on r²SCAN's lattice, with one mean-value k-point and smooth cutoffs centred on 510 eV (HSE06 and HISS) and 540 eV (DD-r²SCAN and r²SCAN). Each charge's start came from a search of many sites, shapes and spins in r²SCAN and HSE06, on an earlier build. HSE06 relaxed those starts. To find two states that a downhill path joins, one charge's structure is then given the other charge and relaxed. Each method relaxed both states at those spins, and followed each along the line through the minima, with closed shells kept unpolarised. Lower electronic states were searched for at both minima's structures, and not at the other points. The points take a looser SCF tolerance than the default, which moved a test's energy by under 0.2 meV. Where the carrier leaves its orbital on the defect, the difference of the two curves is extended as a straight line. Levels have Kumagai and Oba's correction (Phys. Rev. B 89, 195205), and count from that method's own band edges. The ions beyond the cell are added, as a second vibration that a point charge displaces, to the relaxation energies, Huang–Rhys factors, light, barriers and cross-sections. Cross-sections follow Alkauskas, Yan and Van de Walle (Phys. Rev. B 90, 075202), on each method's anharmonic curves. All take HSE06's electron–phonon coupling with the bands within 26 meV of the edge, uncorrected for the cell's charge, and a point charge's Sommerfeld factor at HSE06's harmonic mean mass. That analysis is by our own code. There is no spin–orbit coupling, dispersion term, vibrational entropy or narrowing of the gap by vibrations.", "lab_check": {"result": "This kind missed most of the marks that were set before it was compared with measurements. Only its levels passed. The figures are HSE06's, mostly for Si, Ge and GaN, and no gate oxide or silicon nitride was checked.", "levels": "Passed in HSE06 and DD-r²SCAN, and missed in the other two. 55 of 57 were found, and missed by 0.13 eV on average (10% of the gap), and by up to 0.67. DD-r²SCAN's missed by 0.13, HISS's by 0.18 and r²SCAN's by 0.28. Differences within a host missed by 0.14 eV, which is 90% of their mean size, though those over 0.2 eV had the right sign in 93% of pairs. The only three in oxides (Ga₂O₃ and ZnO) were all about 0.4 eV too shallow (34 to 71% of their depth). HSE06's gaps of GaN and AlN are 8% too narrow, and the other hybrids' 5 to 16% too wide. Oxides' gaps may be further off.", "relaxation_energies": "Missed. 20 were too large by 0.17 eV on average (53% of the measured mean), as an offset and not a factor, and the other hybrids' were larger still. In GaN about 0.07 eV of that comes from how the measured ones are defined. Changes within a host were good to 28%, and those over 0.1 eV had the right sign in 96% of pairs. Ten phonon energies were 37% too low, largely as they leave out the ions beyond the cell.", "light": "Missed. All 16 energies were too low, by 0.45 eV on average (17%; DD-r²SCAN's missed by 12% and HISS's by 11%) and by up to 1.3 in ZnO, though changes over 0.2 eV within a host all had the right sign. Ten widths in GaN were within 11% on average, but their order was unreliable.", "cross_sections": "Missed badly. 30 of 44 got a value. The 16 that release under three times their relaxation energy were off by a median factor of 10, and by up to 10⁵. The other 14 were off by a median factor of about 6,000, and by up to 10¹⁰ or more, nearly all too low, as were all 7 at attractive centres.", "barriers": "Missed. The cross-sections' own had a value for only 11, which missed by 0.02 eV on average, or as much as their size. Of the 16 classical barriers on the curves, 8 were under 0.1 eV, and the rest were 0.12 to 2.3 eV. So a high barrier or a small cross-section here doesn't show that the real capture is slow."}, "known_error": "A random sample, of 69 levels of 25 defects, was repeated in HSE06 in a cell about twice as large, at one k-point. In gaps over 2 eV the levels moved by 0.3% of the gap on average, the relaxation energies by 1.5% of their mean and the barriers by 5% of theirs. In narrower gaps those were 1.3%, 7% and 27%, the last mostly in a few cases. Cross-sections typically moved under twofold, but at worst by over 10⁵ (in Ge). By the later, fuller set of those repeats, about one in nine distances between the minima, and one in seven Huang–Rhys factors, moved by 10% or more. Searching 26 crossings in all coordinates changed their barriers by about 20% of their mean, and lowered 5 by over 0.1 eV. In a small cell, VASP's HSE06 repeated 172 sums of the two relaxation energies to 0.3% of their mean in the wider gaps, and to 0.5% in the narrower. In one more it ended in another electronic state, and was 55% higher. A barrier that rests on an extended curve is rough. Searching 61 defects again, with three times the random moves, found a lower state at 7 of their 183 stable charges (4%).", "definitions": "Q is the mass-weighted distance along the straight line from the higher charge's minimum (x = 0) to the lower's (x = 1). A charge's relaxation energy is its energy at the other's structure above its own minimum. Its phonon energy is from the cell's curvature along Q about that minimum, and its Huang–Rhys factor counts the phonons in its relaxation. A barrier on the curves is the least classical energy at which the two states meet, with the carrier at its band's edge. Tunnelling or a crossing off the line can make a real activation energy far lower, and a repulsive centre's field adds to it. Marcus's is (released − λ)²/4λ, for the mean relaxation energy λ, where the two are within twofold. A capture is inverted if it releases more than the final charge's relaxation energy. Light's energies are vertical ones, between the level and that band's edge. They're given where they lie in the gap and both charges keep the carrier on the defect, and don't show that it glows. A width is at half height, for a Gaussian. It takes one vibration along the line for all those in the cell, and so is narrower than they would give wherever soft and stiff ones both take part. A cross-section is for direct capture by many phonons alone, into one final structure, and is the coefficient over √(3kT/m), with the density-of-states mass. It leaves out capture through excited or hydrogen-like states, other vibrations, Auger capture and light, so a real one can be far larger. The carrier is taken to be in its band, though many oxides trap holes by themselves. A host's atom between the sites, with an empty site beside it, has sometimes just swung aside by about 1 Å, with its bonds whole. A small v is a vacancy.", "notes_with_values_in_HSE06_unless_they_name_another_method": ["Some of these results are doubtful; see the notes after them."], "band_gap_eV": {"HSE06": 7.82, "DD-r²SCAN": 10.58, "HISS": 8.97, "r²SCAN": 6.61}, "level_above_valence_band_eV": {"HSE06": 0.47, "DD-r²SCAN": 2.16, "HISS": 1.03, "r²SCAN": 0.03}, "distance_between_the_minima_u½Å": {"HSE06": 2.1, "DD-r²SCAN": 2.28, "HISS": 2.25, "r²SCAN": 1.33}, "longest_move_of_an_atom_Å": {"HSE06": 0.2, "DD-r²SCAN": 0.2, "HISS": 0.2, "r²SCAN": 0.11}, "part_of_each_relaxation_energy_from_ions_beyond_the_cell_eV": 0.33, "states": [{"charge": 1, "net_spin_μB": 2, "structure_in_HSE06": "One Al lies on a 4-fold site of Si, with 4 O at 1.68 to 1.82 Å. One C lies 0.77 Å from a 4-fold site of Si, with 3 O at 1.25 to 1.29 Å. Those two atoms are 2.95 Å apart.", "relaxation_is_a_rough_one_from_an_extended_curve_in": "HSE06 and r²SCAN", "relaxation_energy_eV": {"HSE06": 0.83, "DD-r²SCAN": 1.51, "HISS": 1.24, "r²SCAN": 0.54}, "phonon_energy_meV": {"HSE06": 34, "DD-r²SCAN": 43, "HISS": 42, "r²SCAN": 30}, "Huang_Rhys_factor": {"HSE06": 18.0, "DD-r²SCAN": 30.0, "HISS": 24.0, "r²SCAN": 9.5}}, {"charge": 0, "net_spin_μB": 1, "structure_in_HSE06": "One Al lies on a 4-fold site of Si, with 4 O at 1.71 to 1.85 Å. One C lies 0.77 Å from a 4-fold site of Si, with 3 O at 1.23 to 1.30 Å. Those two atoms are 3.01 Å apart.", "relaxation_energy_eV": {"HSE06": 1.33, "DD-r²SCAN": 1.85, "HISS": 1.79, "r²SCAN": 0.64}, "phonon_energy_meV": {"HSE06": 46, "DD-r²SCAN": 54, "HISS": 53, "r²SCAN": 38}, "Huang_Rhys_factor": {"HSE06": 25.0, "DD-r²SCAN": 31.0, "HISS": 30.0, "r²SCAN": 11.0}}], "electron_capture": {"reaction": "Al_Si–C_Si(+1) + e⁻ → Al_Si–C_Si(0)", "centre": "attractive", "energy_released_eV": {"HSE06": 7.35, "DD-r²SCAN": 8.43, "HISS": 7.95, "r²SCAN": 6.58}, "barrier_rests_on_an_extended_curve_in": "HSE06, DD-r²SCAN, HISS and r²SCAN", "barrier_on_the_curves_eV": {"HSE06": "over 2.5", "DD-r²SCAN": "over 2.5", "HISS": "over 2.5", "r²SCAN": "over 2.5"}, "Marcus's_barrier_eV": {"HSE06": "over 2.5", "DD-r²SCAN": "over 2.5", "HISS": "over 2.5", "r²SCAN": "over 2.5"}, "emitted_light_eV": {"HSE06": 6.02, "DD-r²SCAN": 6.58, "HISS": 6.16, "r²SCAN": 5.94}, "its_width_at_0_K_eV": {"HSE06": 0.71, "DD-r²SCAN": 0.79, "HISS": 0.78, "r²SCAN": 0.55}, "absorbed_light_that_frees_the_carrier_eV": {"DD-r²SCAN": 9.94}, "doubts_on_the_cross_section": "In HSE06 the capture releases over three times its relaxation energy, where one vibration gives far too little, and other routes usually take over. An attractive centre often captures much faster through its hydrogen-like states.", "direct_multiphonon_cross_section_at_300_K_cm²": {"HSE06": "under 1e-24", "DD-r²SCAN": "under 1e-24", "HISS": "under 1e-24", "r²SCAN": "under 1e-24"}, "in_HSE06": {"coupling_eV_per_u½Å": 0.041, "coupling_taken_at": "Al_Si–C_Si(+1)", "Sommerfeld_factor_at_300_K": 25.0}}, "hole_capture": {"reaction": "Al_Si–C_Si(0) + h⁺ → Al_Si–C_Si(+1)", "centre": "neutral", "energy_released_eV": {"HSE06": 0.47, "DD-r²SCAN": 2.16, "HISS": 1.03, "r²SCAN": 0.03}, "barrier_rests_on_an_extended_curve_in": "HSE06, DD-r²SCAN, HISS and r²SCAN", "barrier_on_the_curves_eV": {"HSE06": 0.05, "DD-r²SCAN": 0.06, "HISS": 0.03}, "Marcus's_barrier_eV": {"HSE06": 0.09, "DD-r²SCAN": 0.03, "HISS": 0.04, "r²SCAN": 0.13}, "emitted_light_eV": {"DD-r²SCAN": 0.64}, "absorbed_light_that_frees_the_carrier_eV": {"HSE06": 1.81, "DD-r²SCAN": 4.0, "HISS": 2.81, "r²SCAN": 0.67}, "doubts_on_the_cross_section": "A value over 1.0e-14 cm² passes what s-wave scattering allows at 300 K, so it only shows that the capture is very fast.", "direct_multiphonon_cross_section_at_300_K_cm²": {"HSE06": 1.1e-14, "DD-r²SCAN": 9.1e-15, "HISS": 1.7e-14, "r²SCAN": 2.8e-16}, "its_range_among_the_hybrids_in_decades": 0.3, "in_HSE06": {"coupling_eV_per_u½Å": 0.041, "coupling_taken_at": "Al_Si–C_Si(+1)", "Sommerfeld_factor_at_300_K": 1.0, "coefficient_at_300_K_cm³_per_s": 6.2e-08, "cross_section_cm²": {"150 K": 1.5e-14, "450 K": 9.2e-15}, "its_activation_energy_near_300_K_eV": -0.01}}, "agreement_between_methods": {"the_level_lies": {"in the gap's lower half": "HSE06, DD-r²SCAN, HISS and r²SCAN"}, "the_lower_barrier_on_the_curves_is": {"the hole's": "HSE06, DD-r²SCAN, HISS and r²SCAN"}, "the_electron's_capture_is": {"inverted": "HSE06, DD-r²SCAN, HISS and r²SCAN"}, "the_hole's_capture_is": {"not inverted": "HSE06, HISS and r²SCAN", "inverted": "DD-r²SCAN"}, "range_of_λ_among_the_hybrids_as_percent_of_its_mean": 42}, "atoms_in_HSE06": {"orbital_that_takes_the_carrier": "By Löwdin's projections at x = 0.5 and one k-point, which can make like atoms differ, it has 48% on O6 (mostly p), 14% on O5 (mostly p), 13% on O4 (mostly p) and 7% on O8 (mostly p), and 3% on the half of the atoms that is furthest from the defect.", "bonds_and_near_distances_that_change_most_Å_from_+1_to_0": ["O6–Al1 1.821 → 1.707", "Si1–O6 1.679 → 1.573", "O1–Al1 1.783 → 1.845", "Si1–O8 1.591 → 1.626", "O9–Si1 1.589 → 1.619", "Si2–O7 1.626 → 1.597"], "columns": "atom | place at x = 0, in Å from the defect's middle | move to x = 1, in Å | moments at x = 0 and 1, in μB | Bader charges likewise", "nearest_atoms": ["Al1 | 0.54 -1.19 0.69 | -0.05 -0.09 0.11 | 0.01 0.00 | 2.60 2.60", "C1 | -0.54 1.19 -0.69 | 0.03 -0.03 0.01 | 0.00 0.00 | 2.49 2.48", "O1 | -0.21 0.35 0.18 | 0.04 -0.02 -0.01 | 0.01 0.01 | -1.40 -1.38", "O2 | 0.11 1.28 -1.79 | 0.01 -0.01 -0.01 | 0.00 0.00 | -1.40 -1.41", "O3 | -1.52 2.00 -0.48 | 0.01 -0.03 0.01 | 0.00 0.00 | -1.41 -1.42", "O4 | 1.94 -0.97 1.60 | 0.10 -0.04 -0.13 | 0.07 0.00 | -1.62 -1.68", "O5 | 0.50 -2.41 -0.48 | 0.02 0.03 -0.03 | 0.09 0.00 | -1.61 -1.67", "O6 | -0.62 -1.86 1.92 | 0.03 0.08 0.10 | 0.67 0.00 | -1.08 -1.68", "Si1 | -2.12 -1.62 2.63 | 0.10 0.03 0.01 | 0.02 0.00 | 3.34 3.35", "O7 | -3.06 -1.13 1.44 | 0.00 0.03 0.05 | 0.03 0.00 | -1.65 -1.68", "O8 | -1.83 -0.50 3.73 | -0.17 0.03 0.09 | 0.07 0.00 | -1.63 -1.68", "O9 | -2.60 -2.98 3.30 | 0.01 0.02 -0.01 | 0.00 0.00 | -1.67 -1.68", "Si2 | -4.51 -1.39 0.76 | 0.04 0.02 0.04 | 0.00 0.00 | 3.35 3.35"]}, "curves_in_HSE06": {"columns": "x | Q in u½Å | the cell's energy in eV above its own minimum, of Al_Si–C_Si(+1) | of Al_Si–C_Si(0). Brackets mark a point that the curve leaves out, as one charge's electrons are changing their state there or before it, and a dash one that wasn't obtained.", "points": ["-1.91 | -4.01 | 2.604 | –", "-1.42 | -2.98 | 1.407 | –", "-0.95 | -2.00 | 0.614 | (3.312)", "-0.51 | -1.06 | 0.166 | 2.151", "0.00 | 0.00 | 0.000 | 1.001", "0.25 | 0.53 | 0.035 | 0.578", "0.50 | 1.05 | 0.132 | 0.264", "0.75 | 1.58 | 0.273 | 0.068", "1.00 | 2.10 | (0.446) | 0.000", "1.36 | 2.86 | (0.758) | 0.151", "1.72 | 3.61 | (1.254) | 0.612", "2.07 | 4.35 | – | 1.410", "2.44 | 5.12 | – | 2.608"]}, "host_crystal": {"primitive_cell_Å": ["4.9192 0.0000 0.0000", "-2.4596 4.2602 0.0000", "0.0000 0.0000 5.4160"], "supercell_matrix": [[-2, 1, 0], [-2, -3, 0], [2, 1, 2]], "nearest_image_Å": 13, "means_over_directions_in_r²SCAN": {"optical_permittivity": 2.4, "static_permittivity": 4.5, "mean_longitudinal_optical_phonon_meV": 124}, "masses_of_one_band_and_valley_in_HSE06": {"electron": {"density_of_states": 0.49, "harmonic_mean": 0.49}, "hole": {"density_of_states": 4.2, "harmonic_mean": 3.0}}}, "notes_on_the_results": {"notes_with_values_in_HSE06_unless_they_name_another_method": ["In DD-r²SCAN and HISS the carrier changes its orbital on the defect between the minima. The curves keep to one orbital, so barriers beyond that change are less sure.", "A level that involves a strongly relaxed state can depend on the cell. "]}, "run_times": ["HSE06 relaxation and search for lower electronic states in our DFT code, 3 runs (144 atoms): 24 to 35 s each on one H100.", "HSE06 in our DFT code: both charges' relaxations, the points of both curves, and the searches for lower electronic states (144 atoms): 182 s on one H100.", "HSE06 relaxation of the perfect supercell, and band edges in the primitive cell, in our DFT code (144 atoms): 15 s on one H200.", "HSE06 electron–phonon couplings with the band edges in our DFT code (144 atoms): 161 s on one H100.", "DD-r²SCAN in our DFT code: both charges' relaxations, the points of both curves, and the searches for lower electronic states (144 atoms): 354 s on one H100.", "DD-r²SCAN relaxation of the perfect supercell, and band edges in the primitive cell, in our DFT code (144 atoms): 14 s on one H200.", "HISS in our DFT code: both charges' relaxations, the points of both curves, and the searches for lower electronic states (144 atoms): 335 s on one H100.", "HISS relaxation of the perfect supercell, and band edges in the primitive cell, in our DFT code (144 atoms): 24 s on one H200.", "r²SCAN in our DFT code: both charges' relaxations, the points of both curves, and the searches for lower electronic states (144 atoms): 1,001 s on 32 vCPUs (AMD EPYC 9755).", "r²SCAN relaxation of the perfect supercell, and band edges in the primitive cell, in our DFT code (144 atoms): 10 s on 32 vCPUs (AMD EPYC)."]}